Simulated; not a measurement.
{"formula": "Na2CuCoF6", "space_group": "P2_1/c", "property": "a calculation that gave no result", "of": {"calculation": "magnetocrystalline anisotropy", "settings": {"functional": "r2SCAN", "self-consistent": false}}, "method": {"name": "magnetocrystalline anisotropy, for the crystal as relaxed in r²SCAN+U (U = 2.3 eV on Co)", "program": "dft"}, "notes": ["The remaining notes are on the crystal's structure and ground state.", "r²SCAN+U can choose the wrong magnetic order, or give one to a crystal that really has none."], "caution": "The crystal's structure or ground state is in some doubt; see the notes after the results.", "structure": {"cell": {"a": 5.4, "b": 5.691, "c": 9.195, "beta": 124.92}, "sites": [["Na", "4e", 0.2748, 0.0668, 0.7564], ["Cu", "2a", 0, 0, 0], ["Co", "2d", 0.5, 0, 0.5], ["F", "4e", 0.1314, 0.0395, 0.2394], ["F", "4e", 0.2671, 0.6858, 0.0641], ["F", "4e", 0.3499, 0.1952, 0.0469]], "relaxed_in": "r²SCAN+U (U = 2.3 eV on Co)", "starting_structure": "a calculated one from the Alexandria database"}, "ground_state": {"method": "r²SCAN+U", "program": "dft", "energy_above_hull_meV_per_atom": 12, "magnetic_order": "ferrimagnetic"}, "notes_on_the_results": {"notes": ["The anisotropy is not settled, since the spins' response to spin–orbit coupling comes out unstable. An unstable response may be the method's fault, or the calculated collinear order may be no minimum.", "The remaining notes are on the crystal's structure and ground state.", "The crystal has moments on Cu, which has no U, and in our tests on such compounds the gap in r²SCAN+U was typically a third of HSE06's."]}, "run_times": {"this_calculation": ["r²SCAN single point with force-theorem magnetic anisotropy, stopped by an error, 3 runs (20 atoms, 64 k-points, spin-polarised): 77 s to 2.8 min each on 16 vCPUs (Intel Xeon), summing to 5.9 min."]}}